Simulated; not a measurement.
{"formula": "TlCoIrCl6", "space_group": "C2", "property": "effective masses", "method": {"name": "r²SCAN+U+rVV10 without spin–orbit coupling or phonons, as the bare bands' conductivity masses, averaged over each edge's carriers at 300 K", "program": "The DFT code and BoltzTraP2 26.3.1"}, "notes": ["A carrier's mass is the harmonic mean over directions.", "The distance to the next band is the least at one k-point, among the states within 0.1 eV of the edge.", "The masses are averaged over magnetic domains.", "Spin–orbit coupling on its heavy atoms can change the masses markedly.", "The moments are held in their order, which a real crystal may have lost at 300 K. Another order, even of nearly the same energy, can halve or double a heavy mass.", "Values are capped at 50 mₑ. A heavier mass is only rough, and the interpolation's noise can make it far too light.", "These masses can depend strongly on the U, and with the same U two codes differed by a quarter in one of our tests. Real carriers in such a crystal may hop as small polarons, which are left out.", "The remaining notes are on the crystal's structure and ground state.", "The crystal's structure is within 0.1 Å of space group P312.", "In our tests on five chlorides and bromides, the gap in r²SCAN with a U was up to 1.5 eV too narrow.", "With spin–orbit coupling a gap in r²SCAN+U+rVV10 is usually too narrow, so it needn't be nearer the real one than the gap without.", "r²SCAN+U+rVV10 can choose the wrong magnetic order, or give one to a crystal that really has none.", "With a U, an order of the d orbitals can distort a crystal far more than it really does."], "caution": "Some of these results are doubtful; see the notes after them.", "structure": {"cell": {"a": 6.168, "b": 10.753, "c": 7.103, "beta": 90.06}, "sites": [["Tl", "2a", 0, 0, 0], ["Co", "2b", 0, 0.6669, 0.5], ["Ir", "2b", 0, 0.3337, 0.5], ["Cl", "4c", 0.1347, 0.4944, 0.6912], ["Cl", "4c", 0.1708, 0.1837, 0.6904], ["Cl", "4c", 0.1879, 0.8227, 0.689]], "relaxed_in": "r²SCAN+U+rVV10 (U = 2.3 eV on Co)", "starting_structure": "a calculated one from the Alexandria database"}, "values": {"electron_mass_mₑ": 30, "electron_masses_by_direction_mₑ": {"at 9° from [10−1]": 17, "along [101]": 38, "along b": "over 50"}, "electron_density_of_states_mass_mₑ": 14, "effective_density_of_conduction_states_at_300_K_per_cm3": 1.4e+21, "distance_to_the_next_conduction_band_of_its_spin_eV": 0.08, "hole_mass_mₑ": 3.5, "hole_masses_by_direction_mₑ": {"at 15° from c": 2.4, "at 15° from the normal to the bc plane": 4.3, "along b": 5.0}, "hole_density_of_states_mass_mₑ": 7.0, "effective_density_of_valence_states_at_300_K_per_cm3": 4.6e+20, "distance_to_the_next_valence_band_of_its_spin_eV": 0.02}, "ground_state": {"method": "r²SCAN+U+rVV10", "program": "dft", "energy_above_hull_meV_per_atom": 38, "magnetic_order": "antiferromagnetic", "kind_of_order_is_decided_in_this_method": false}, "notes_on_the_results": {"notes": ["Electrons: 17.4 mₑ at 9° from [10−1], 37.8 along [101] and 61 along b, with a harmonic mean of 29.9. Their density-of-states mass, with all bands and valleys, is 14.4 mₑ. At the edge's own wavevector, the next band of its spin lies 0.29 eV higher. Among the states within 0.1 eV of the edge, that vertical distance falls to about 0.08 eV.", "The magnetic cell is twice as large as the crystal's primitive cell. That folds the bands, so the next band can be the same one, brought from another wavevector.", "The remaining notes are on the crystal's structure and ground state.", "The crystal's relaxation began in space group P312 with 9 atoms in the primitive cell, and didn't keep that symmetry.", "The magnetic order is undecided, since the lowest states are too close to rank with confidence."], "on_the_method": {"known_error": "We have no test on magnets or on bands as narrow as its electrons' and holes', whose masses depend strongly on the functional and the U, and whose real carriers often hop as small polarons."}}, "run_times": {"this_property": ["r²SCAN+U+rVV10 single point with band energies, 6 runs (18 atoms, 90 k-points, spin-polarised): from 54 s (bands at 2 k-points) to 3.4 min (bands at 320 k-points) on 16 vCPUs, summing to 12 min.", "BoltzTraP2, band interpolation and Boltzmann transport (18 atoms, 22 bands, 586 irreducible k-points): 10 s on 4 vCPUs (Intel Xeon).", "Together these used 3.3 vCPU-hours."]}}